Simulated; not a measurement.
{"formula": "HfZr6Al", "space_group": "P4/mmm", "property": "plasma frequency and Fermi velocity", "method": {"name": "r²SCAN", "program": "The DFT code and BoltzTraP2 26.3.1", "known_error": "In our tests on 28 metals, its plasma frequencies missed the measured ones by 13% in the median and were mostly too high, most of all in the magnets Fe and FeSn, at 1.7 and 2.6 times the measured."}, "notes": ["BoltzTraP2 interpolated the bands from 288 irreducible k-points. The sums over the Fermi surface are at 300 K, without spin–orbit coupling. The plasma frequency is Drude's, unscreened. All electrons are taken to have one mean free path λ, which isn't calculated. Correlations that make electrons heavier are left out."], "structure": {"cell": {"a": 6.435, "c": 4.271}, "sites": [["Hf", "1a", 0, 0, 0], ["Zr", "2f", 0, 0.5, 0], ["Zr", "4k", 0.2559, 0.2559, 0.5], ["Al", "1c", 0.5, 0.5, 0]], "relaxed_in": "r²SCAN", "starting_structure": "a calculated one from the Alexandria database"}, "values": {"plasma_frequency_eV": 3.17, "rms_fermi_velocity_1e5_m_per_s": 2.69, "resistivity_times_mean_free_path_1e-16_ohm_m2": 14.4, "lowest_plasma_frequency_eV": 2.61, "highest_plasma_frequency_eV": 3.41, "resistivity_times_mean_free_path_along_best_axis_1e-16_ohm_m2": 12.7, "resistivity_times_mean_free_path_along_worst_axis_1e-16_ohm_m2": 19.7}, "ground_state": {"method": "r²SCAN", "program": "dft", "energy_above_hull_meV_per_atom": 65, "magnetic_order": "none"}, "notes_on_the_results": {"notes": ["The plasma frequency is 3.41 eV in the ab plane and 2.61 along c, with a root mean square of 3.17. On their own k-mesh, these sums have 1.17 states per eV and atom at the Fermi level.", "The resistivity times λ is 12.7 × 10⁻¹⁶ Ω m² in the ab plane and 19.7 along c, with a harmonic mean of 14.4."]}, "run_times": {"this_property": ["r²SCAN single point with band energies, 2 runs (8 atoms, 250 k-points): 14 s (bands at 54 k-points) and 19 s (bands at 125 k-points) on 4 vCPUs (AMD EPYC).", "r²SCAN single point with band energies, 3 runs (8 atoms, 250 k-points): from 10 s (bands at 288 k-points) to 13 s (bands at 320 k-points) on 16 vCPUs (AMD EPYC), summing to 34 s.", "BoltzTraP2, band interpolation and Boltzmann transport, 3 runs (8 atoms): from 3 s (9 bands, 54 irreducible k-points) to 4 s (10 bands, 288 irreducible k-points) on 4 vCPUs (Intel Xeon), summing to 11 s.", "Together these used 12 vCPU-minutes."]}}